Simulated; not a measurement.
{"formula": "Mg2CoRh9", "space_group": "P4/mmm", "property": "orbital make-up of the electronic states", "method": {"name": "r²SCAN, with Löwdin's projections of the states", "program": "our DFT code", "known_error": "In our tests on 61 crystals, our DFT code and VASP agreed within 0.05 eV on a centre and 1 point on a share nine times in ten, but another choice of orbitals often changes a share by 10 to 60% of itself, and typically moves a centre by 0.1 eV, or by 0.3 for an early metal's d and 0.7 for a metal's p."}, "notes": ["Our DFT code projects the states on free atoms' orbitals, made orthogonal by Löwdin's method, and our own script averages over energy, so counts and shares are approximate.", "A shell's centre is the mean energy of the middle 80% of its filled states, over all its element's atoms, and its marks are the means around their 10% and 90% points. Its count includes its share of the bonds, so a formally empty shell has one too.", "Energies are from the Fermi level, and states are counted down to −12 eV. A shell may have gaps between its marks, so its centre is a mean and needn't be a level. Weight in a distant band can pull a mark far out, and the centre too.", "Densities of states are of both spins, and are converged to about 5%, except beside narrow peaks and in dips. Those at the Fermi level are averaged over about 0.1 eV, so beside a steep edge they take in its tail.", "The rest of the states lies in shells that aren't named, such as most elements' outer s, or in no orbital, as between the atoms. Most metals' empty p shells aren't projected on, so their neighbours' counts and shares take in part of that weight.", "The remaining notes are on the crystal's structure and ground state.", "r²SCAN puts the magnetic metals Cr, Fe and Co too low in energy beside many of their compounds, so one that has been made can seem unstable, most of all where that element is among its competing phases.", "r²SCAN can give a metal moments that are too large, or that the real one lacks, and can choose the wrong order."], "caution": "The crystal's structure or ground state is in some doubt; see the notes after the results.", "structure": {"cell": {"a": 3.795, "c": 11.555}, "sites": [["Mg", "2g", 0, 0, 0.331], ["Co", "1a", 0, 0, 0], ["Rh", "1c", 0.5, 0.5, 0], ["Rh", "2e", 0, 0.5, 0.5], ["Rh", "2h", 0.5, 0.5, 0.329], ["Rh", "4i", 0, 0.5, 0.1585]], "relaxed_in": "r²SCAN", "starting_structure": "a calculated one from the Alexandria database"}, "values": {"filled_shells": {"Co 3d": {"electrons_per_atom": 7.6, "centre_eV": -2.95, "lower_mark_eV": -5.1, "upper_mark_eV": -0.7}, "Rh 4d": {"electrons_per_atom": 8.3, "centre_eV": -2.63, "lower_mark_eV": -4.8, "upper_mark_eV": -0.6}}, "states_at_the_fermi_level_per_eV_per_atom": 0.91, "mean_states_per_eV_per_atom_in_ranges_from_the_fermi_level": {"−1.5 to 0 eV": 1.46, "−0.3 to 0 eV": 1.12, "0 to 0.3 eV": 0.92, "0 to 1.5 eV": 0.84}, "shares_at_the_fermi_level_percent": {"Rh 4d": 77, "Co 3d": 11, "the rest": 12}, "states_at_the_fermi_level_per_eV_per_atom_of_its_element": {"Co 3d": 1.22, "Rh 4d": 0.94}}, "ground_state": {"method": "r²SCAN", "program": "our DFT code", "energy_above_hull_meV_per_atom": 66, "magnetic_order": "antiferromagnetic", "kind_of_order_is_decided_in_this_method": false}, "notes_on_the_results": {"notes": ["Within 1.5 eV of the Fermi level the density of states, per eV and atom and averaged over about 0.1 eV, is highest (1.81) at −0.75 eV. Within 1.5 eV of the Fermi level it is lowest (0.41) at the upper end of that range.", "The remaining notes are on the crystal's structure and ground state.", "The magnetic order is undecided, since the lowest states are too close to rank with confidence."]}, "run_times": {"this_property": ["Our DFT code, r²SCAN single point with density of states (24 atoms, 243 k-points, 867-point k-mesh for the density of states, spin-polarised): 2.2 min on 16 vCPUs (Intel Xeon)."]}}